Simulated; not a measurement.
{"material": "amorphous Sb₉Ge₈Te₈₃", "nominal_atomic_percent": {"Ge": 8.0, "Sb": 9.0, "Te": 83.0}, "how_its_cells_were_made": "A learned potential (a NEP) cooled 6 melts of about 100 atoms (starting temperature 1200 K) at 0.7 K/ps, under 0.3 GPa, and another, PET-MAD, annealed them. VASP, in r²SCAN+rVV10 without spin, then relaxed each glass's atoms and volume at 0 K. The melts were cooled under a load, which was chosen to bring six trial glasses near their measured densities. So fast a quench leaves more disorder than a real glass has, and the composition may really crystallise or unmix.", "cell": "Number 4 of 6. One cell's values scatter about the glass's.", "atoms_in_the_cell": {"Ge": 8, "Sb": 8, "Te": 81}, "structure": {"method": "A learned potential's quench, last relaxed in r²SCAN+rVV10 by our DFT code.", "cubic_cell_side_angstrom": 15.188, "positions_angstrom": {"Ge": [[11.72, 8.97, 13.34], [0.61, 15.09, 5.6], [0.97, 8.39, 5.88], [3.64, 12.75, 11.86], [14.62, 1.26, 9.0], [3.13, 1.48, 11.36], [3.91, 0.98, 3.56], [7.95, 6.51, 12.37]], "Sb": [[9.88, 0.18, 8.56], [4.87, 4.01, 7.58], [4.69, 8.5, 6.08], [7.27, 6.57, 1.17], [7.42, 7.29, 8.72], [12.86, 13.48, 7.2], [12.06, 4.41, 7.62], [10.61, 10.81, 10.3]], "Te": [[11.4, 3.1, 3.2], [2.7, 10.74, 13.26], [1.34, 9.06, 9.51], [9.12, 4.6, 3.81], [15.03, 9.34, 3.6], [5.33, 5.1, 2.57], [2.07, 14.13, 0.85], [0.12, 11.4, 10.22], [8.98, 12.36, 14.89], [5.38, 1.6, 12.66], [6.61, 6.28, 6.15], [8.88, 14.95, 13.86], [14.61, 12.26, 0.86], [7.21, 10.07, 7.95], [3.32, 1.75, 8.7], [0.8, 3.52, 9.0], [14.79, 11.48, 13.07], [11.87, 9.72, 1.59], [13.84, 13.7, 4.54], [1.57, 11.54, 3.96], [2.77, 6.6, 5.26], [8.62, 15.09, 2.7], [2.35, 3.03, 3.4], [12.72, 14.34, 0.6], [10.55, 0.71, 4.5], [14.01, 1.03, 2.22], [8.35, 8.35, 4.19], [3.54, 6.01, 14.83], [12.0, 8.43, 10.73], [1.66, 7.02, 1.61], [11.88, 14.06, 10.76], [7.15, 2.5, 2.61], [10.5, 7.28, 7.62], [3.03, 14.22, 5.06], [9.0, 8.83, 13.68], [13.61, 0.94, 11.41], [2.13, 10.6, 6.67], [8.78, 2.41, 7.07], [4.94, 9.13, 3.33], [12.84, 1.66, 7.08], [7.25, 3.64, 9.09], [1.74, 14.51, 11.81], [10.2, 1.46, 0.51], [5.99, 1.68, 5.01], [6.23, 12.14, 0.47], [9.97, 13.37, 6.48], [0.19, 2.45, 5.16], [9.97, 10.09, 7.33], [10.06, 5.4, 11.0], [6.31, 11.54, 3.4], [3.78, 5.33, 9.91], [10.74, 6.96, 4.77], [8.04, 14.19, 10.34], [8.07, 9.92, 11.25], [11.79, 6.31, 14.18], [9.24, 10.54, 2.57], [7.87, 4.55, 14.34], [11.92, 12.0, 12.93], [2.33, 7.0, 12.5], [1.89, 2.75, 14.92], [13.54, 4.81, 9.96], [1.23, 3.16, 12.17], [11.7, 2.6, 13.52], [3.04, 11.53, 0.74], [4.56, 0.31, 1.16], [4.31, 11.86, 9.46], [13.64, 5.57, 5.6], [12.15, 6.99, 1.67], [0.71, 14.32, 8.13], [13.31, 10.68, 7.38], [0.12, 8.46, 15.03], [9.7, 2.69, 11.58], [4.73, 7.91, 9.61], [12.52, 10.23, 4.71], [14.79, 6.42, 13.22], [14.81, 7.38, 7.86], [5.71, 14.13, 8.83], [5.75, 13.64, 13.0], [14.49, 3.25, 0.56], [5.48, 8.11, 14.75], [5.73, 4.53, 12.37]]}}, "density": {"method": "The volume that VASP's r²SCAN+rVV10 gave after the learned potential's quench.", "known_error": "It was about 4% under the measured density in 32 chalcogenide glasses and films.", "g_per_cm3": 5.64}, "thermal_conductivity": {"method": "Calculated by the harmonic theory of Allen and Feldman, in r²SCAN+rVV10 without spin, by our plane-wave PAW DFT code. That relaxed the cell's atoms again at its volume, to 0.003 eV/Å, and found its force constants by perturbation theory, at 300 eV and Γ. They were interpolated to 4×4×4 wavevectors, with the long-ranged forces of the Born charges. A mode's diffusivity sums its couplings to the others by the heat flux, and we gave that sum's delta function a Gaussian's standard deviation of 0.26 meV, which is four spacings of the lower half of the modes. The modes have Bose–Einstein statistics, and the structure is frozen at every temperature. Anharmonicity, the long free paths of sound waves, any electrons' heat and a film's interfaces are left out.", "known_error": "It usually reads low, and it failed its check on changes. For about 35 chalcogenide glasses and films at room temperature, it gave a median of about 0.75 of the measured value, and 0.6 to 1.15 for eight in ten. Most bulk selenides read about 0.7, as did Ge₂Sb₂Te₅, the best-measured film, while one laboratory's films and two Te-rich glasses mostly read high. It followed the changes among bulk Ge–Ga–Se glasses, but among like tellurides it did worse than assuming none. Other temperatures are unchecked, and many such glasses soften or crystallise below 600 K.", "at_300_k_w_per_m_k": 0.142, "along_x_y_and_z_at_300_k_w_per_m_k": [0.153, 0.135, 0.138], "by_temperature_w_per_m_k": {"100 K": 0.134, "150 K": 0.139, "200 K": 0.141, "250 K": 0.141, "300 K": 0.142, "400 K": 0.142, "500 K": 0.142, "600 K": 0.143}}, "dielectric_response": {"method": "Perturbation theory in r²SCAN+rVV10 by our DFT code, on one shifted k-point, with the ions' part from the harmonic modes at Γ. One soft mode can dominate that part in a cell.", "known_error": "These weren't checked against measurements, and defect levels in a quenched cell's gap can inflate them. In 99 chalcogenide cells the electronic constant was a median 6% above that of a method in VASP, and the static one 9%. In this cell, the program warned that the k-points may be too few for this response.", "electronic_dielectric_constant": 22.8, "static_dielectric_constant": 54.8, "mean_born_charges_e": {"Ge": 2.1, "Sb": 3.1, "Te": -0.51}}, "run_times": ["r²SCAN+rVV10 relaxation, perturbation theory with a field and Allen–Feldman sums in our DFT code (97 atoms): 2,923 s on 16 vCPUs (AMD EPYC)."]}